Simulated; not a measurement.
{"formula": "Cs2PdICl3", "space_group": "Amm2", "property": "effective masses", "method": {"name": "r²SCAN+rVV10 without spin–orbit coupling or phonons, as the bare bands' conductivity masses, averaged over each edge's carriers at 300 K", "program": "The DFT code and BoltzTraP2 26.3.1"}, "notes": ["A carrier's mass is the harmonic mean over directions.", "The distance to the next band is the least at one k-point, among the states within 0.1 eV of the edge.", "Spin–orbit coupling on its heavy atoms can change the masses markedly.", "Coordinates of k are in the reciprocal axes of the conventional cell.", "The remaining notes are on the crystal's structure and ground state.", "In our tests on compounds of Rh, Ir, Pd, Pt or Au with oxygen or a halogen, the gap in r²SCAN+rVV10 was typically 30 to 50% narrower than HSE06's, which may itself be too wide."], "caution": "Some of these results are doubtful; see the notes after them.", "structure": {"cell": {"a": 4.72, "b": 11.359, "c": 9.925}, "sites": [["Cs", "4d", 0, 0.2261, 0], ["Pd", "2b", 0.5, 0, 0.2581], ["I", "2b", 0.5, 0, 0.5205], ["Cl", "2b", 0.5, 0, 0.0195], ["Cl", "4e", 0.5, 0.2042, 0.256]], "relaxed_in": "r²SCAN+rVV10", "starting_structure": "a calculated one, made by putting other elements into a structure from the Materials Project or the Crystallography Open Database and relaxing it with the learned potential PET-OMat"}, "values": {"electron_mass_mₑ": 1.1, "electron_masses_by_direction_mₑ": {"along c": 0.6, "along b": 0.9, "along a": 22}, "electron_density_of_states_mass_mₑ": 1.9, "effective_density_of_conduction_states_at_300_K_per_cm3": 6.8e+19, "conduction_bottom_at": "zone-boundary point k = (0, 1, 0)", "distance_to_the_next_conduction_band_eV": 3.36, "hole_mass_mₑ": 3.6, "hole_masses_by_direction_mₑ": {"along a": 1.3, "along c": 30, "along b": 41}, "hole_density_of_states_mass_mₑ": 5.3, "effective_density_of_valence_states_at_300_K_per_cm3": 3.1e+20, "valence_top_at": "zone-boundary point k = (0, 1, 0)", "distance_to_the_next_valence_band_eV": 0.28}, "ground_state": {"method": "r²SCAN+rVV10", "program": "dft", "energy_above_hull_meV_per_atom": 28, "magnetic_order": "none"}, "notes_on_the_results": {"on_the_method": {"known_error": "We have no test on bands as narrow as its holes', whose masses depend strongly on the functional, and whose real carriers often hop as small polarons."}}, "run_times": {"this_property": ["r²SCAN+rVV10 single point with band energies (7 atoms, 32 k-points, bands at 47 k-points): 22 s on 4 vCPUs (Intel Xeon).", "r²SCAN+rVV10 single point with band energies, 4 runs (7 atoms, 32 k-points): from 11 s (bands at 172 k-points) to 20 s (bands at 320 k-points) on 16 vCPUs, summing to 60 s.", "BoltzTraP2, band interpolation and Boltzmann transport (7 atoms, 5 bands, 433 irreducible k-points): 4 s on 4 vCPUs (AMD EPYC).", "Together these used 18 vCPU-minutes."]}}